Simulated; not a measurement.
{"material": "amorphous B₆₁Si₃₉ oxide", "family": "silicate glasses and oxynitrides", "design": {"base": "Si", "second": "B", "second_percent": 61, "third": null, "third_percent": 0, "fourth": null, "fourth_percent": 0, "nitrogen": 0}, "nominal_atomic_percent": {"B": 22.63, "O": 62.89, "Si": 14.47}, "method": "One cell of this glass, which learned potentials quenched from the melt and DFT then relaxed. One cell's values scatter about the glass's. Springs kept the hot anions from pairing. So fast a quench leaves more disorder than a real glass has, and the composition may really crystallise or unmix. VASP then calculated the cells in r²SCAN+rVV10 at one k-point, without spin. A cell counts as relaxed if no force is over 0.15 eV/Å. A learned potential proposes how the ions follow a strain or a field, and directions in which it slides are pinned. That can leave one cell's modulus a fifth too high. The moduli are Voigt's averages, an upper bound. Neighbours are counted within 1.32 times the cation's usual distance to its three nearest anions, and their means are over the cations. The mean bond length averages each kind of bond's median. The formation energy is from the elements' crystals and molecules, whose runs had their own cutoff and k-meshes, with no correction. The electrons' responses are plain r²SCAN's. The spectrum is of independent electrons on a finer mesh, with the empty bands raised by HSE06's shift. Tauc's line is fitted where α is 30,000 to 200,000 per cm, and no gap is given where it ends well below the cells' lowest transitions. The index is at 633 nm, from ε∞ in a finite field, with that spectrum's dispersion.", "check_against_measurements": {"summary": "Against measurements on dense films and bulk glasses of oxides and oxynitrides, this method's mean error, and its root-mean-square error in a change, were: density 1% low and 5% (45 cases); Young's modulus 18% low and 21% (29 cases); index 1% high and 3% (34 cases); dielectric constant κ 3% low and 37% (76 cases); Tauc gap 13% low and 23% (31 cases, and 1 with no value). Over amorphous materials of all sorts, they were 1% high and 2% for 50 bond lengths, and 1% high and 13% for 53 coordination numbers. No formation energy or thermal conductivity was compared.", "properties": {"density": {"bar": "met", "least_change_taken_as_resolved": "12%"}, "Young's modulus": {"bar": "missed, with an error in a change of 21% (23% among films), against a bar of 11% and 64% for predicting no change", "least_change_taken_as_resolved": "26%"}, "refractive index": {"bar": "missed, with an error in a change of 4.1% among films, against a bar of 3.5% and 19% for predicting no change", "least_change_taken_as_resolved": "7%"}, "dielectric constant κ": {"bar": "missed, with an error in a change of 37% (45% among films), against a bar of 15% and 90% for predicting no change", "least_change_taken_as_resolved": "57%"}, "Tauc gap": {"bar": "missed, with an error in a change of 23%, against a bar of 9% and 39% for predicting no change", "least_change_taken_as_resolved": "26%"}, "mean bond length": {"bar": "missed, with an error in a change of 2.7% among films, against a bar of 2% and 22% for predicting no change", "least_change_taken_as_resolved": "4%"}, "mean coordination number": {"bar": "missed, with an error in a change of 13% (15% among films), against a bar of 10% and 69% for predicting no change", "least_change_taken_as_resolved": "17%"}}}, "atoms_in_the_cell": {"B": 22, "O": 61, "Si": 14}, "density_g_per_cm3": 2.089, "youngs_modulus_gpa": 40.932, "mean_coordination": 3.417, "mean_bond_length_angstrom": 1.485, "formation_energy_ev_per_atom": -2.693, "static_dielectric_constant": 3.763, "refractive_index": 1.48, "tauc_gap_ev": 7.861, "bulk_modulus_gpa": 26.749, "shear_modulus_gpa": 16.439, "electronic_dielectric_constant": 2.168, "hse06_gap_between_levels_at_gamma_ev": 6.475, "failures": [], "structure_from_the_learned_potential": {"cubic_cell_side_angstrom": 10.878, "positions_angstrom": {"B": [[7.588, 9.737, 9.58], [8.072, 3.833, 8.004], [1.059, 10.846, 10.738], [10.082, 2.641, 7.616], [3.905, 2.115, 10.036], [8.479, 2.578, 2.672], [7.546, 3.179, 10.268], [6.174, 2.36, 3.854], [1.568, 3.251, 5.616], [9.445, 6.443, 4.689], [1.127, 4.521, 0.059], [3.969, 8.495, 1.046], [0.631, 10.627, 2.486], [6.579, 1.802, 1.307], [0.95, 5.651, 5.096], [10.471, 3.241, 1.504], [7.571, 5.43, 0.759], [7.578, 5.706, 3.117], [6.687, 5.998, 7.977], [5.466, 6.623, 0.772], [5.378, 8.614, 5.952], [0.247, 6.482, 9.709]], "O": [[5.071, 7.778, 1.368], [5.71, 3.485, 4.386], [3.887, 5.569, 4.431], [0.485, 2.822, 8.077], [3.102, 8.589, 4.708], [8.224, 5.971, 4.252], [4.28, 4.002, 2.373], [10.472, 5.57, 4.79], [3.436, 7.956, 9.201], [2.791, 2.46, 9.334], [8.263, 5.374, 1.951], [1.881, 9.933, 10.171], [0.696, 1.027, 9.946], [7.094, 2.118, 0.129], [0.37, 3.084, 2.608], [9.169, 2.732, 1.529], [4.142, 9.831, 0.82], [1.716, 6.684, 4.784], [9.641, 1.37, 7.426], [7.627, 4.447, 10.716], [6.208, 5.658, 3.064], [5.39, 6.304, 8.268], [8.336, 8.604, 9.769], [7.031, 2.476, 2.545], [1.321, 9.615, 3.056], [6.497, 9.982, 10.384], [7.058, 4.697, 7.758], [9.013, 10.108, 6.151], [7.121, 0.988, 6.548], [7.97, 10.619, 8.626], [2.752, 7.927, 0.784], [10.826, 3.893, 0.386], [9.959, 8.216, 7.599], [6.001, 9.7, 5.371], [4.478, 0.872, 9.978], [10.799, 0.593, 3.328], [1.093, 5.437, 9.948], [1.51, 4.572, 5.738], [6.798, 6.517, 0.506], [2.047, 0.68, 7.56], [4.572, 5.66, 0.382], [0.625, 9.277, 5.675], [5.108, 7.471, 5.301], [2.388, 0.164, 4.97], [5.752, 0.782, 1.465], [4.47, 3.058, 10.855], [2.725, 2.608, 5.93], [4.499, 0.793, 6.434], [0.566, 10.846, 1.139], [7.87, 2.884, 8.999], [7.665, 6.957, 7.899], [9.793, 6.366, 9.418], [3.194, 6.837, 6.849], [0.78, 7.726, 9.795], [9.263, 3.732, 7.348], [5.034, 8.747, 7.298], [2.264, 4.254, 0.738], [0.48, 2.488, 5.178], [6.041, 1.118, 4.246], [9.022, 2.419, 3.887], [9.469, 7.756, 5.038]], "Si": [[5.254, 10.779, 0.152], [3.866, 4.296, 0.843], [10.019, 8.835, 6.1], [10.667, 2.121, 3.802], [4.978, 4.771, 3.629], [5.876, 0.382, 5.711], [4.257, 7.434, 7.896], [1.497, 1.694, 8.697], [8.945, 7.558, 8.674], [2.215, 8.351, 10.18], [1.831, 9.546, 4.62], [2.915, 1.021, 6.22], [8.441, 0.321, 7.198], [3.398, 6.997, 5.201]]}}, "structure_relaxed_by_dft": {"cubic_cell_side_angstrom": 10.85, "positions_angstrom": {"B": [[7.582, 9.721, 9.565], [8.057, 3.823, 7.955], [1.04, 10.847, 10.716], [10.074, 2.651, 7.565], [3.918, 2.118, 9.977], [8.446, 2.575, 2.671], [7.549, 3.172, 10.237], [6.156, 2.344, 3.845], [1.567, 3.245, 5.615], [9.411, 6.422, 4.678], [1.133, 4.495, 0.051], [3.95, 8.473, 1.063], [0.605, 10.616, 2.485], [6.55, 1.806, 1.297], [0.945, 5.637, 5.075], [10.445, 3.229, 1.507], [7.566, 5.427, 0.747], [7.557, 5.691, 3.106], [6.651, 5.97, 7.96], [5.461, 6.617, 0.788], [5.383, 8.578, 5.96], [0.231, 6.453, 9.701]], "O": [[5.056, 7.763, 1.4], [5.697, 3.466, 4.386], [3.873, 5.554, 4.407], [0.504, 2.843, 8.028], [3.107, 8.563, 4.664], [8.186, 5.957, 4.25], [4.278, 3.961, 2.362], [10.44, 5.547, 4.775], [3.392, 7.922, 9.193], [2.804, 2.469, 9.273], [8.254, 5.369, 1.945], [1.851, 9.914, 10.165], [0.698, 1.055, 9.91], [7.08, 2.115, 0.124], [0.362, 3.081, 2.622], [9.139, 2.722, 1.529], [4.119, 9.803, 0.796], [1.703, 6.678, 4.752], [9.643, 1.372, 7.406], [7.616, 4.441, 10.683], [6.189, 5.622, 3.034], [5.352, 6.27, 8.263], [8.339, 8.591, 9.75], [7.002, 2.469, 2.542], [1.299, 9.592, 3.037], [6.486, 9.958, 10.365], [7.031, 4.678, 7.709], [9.002, 10.081, 6.145], [7.123, 1.005, 6.525], [7.954, 10.607, 8.609], [2.727, 7.902, 0.812], [10.801, 3.874, 0.384], [9.94, 8.163, 7.575], [6.02, 9.662, 5.392], [4.474, 0.867, 9.923], [10.746, 0.595, 3.344], [1.101, 5.421, 9.915], [1.523, 4.569, 5.719], [6.791, 6.517, 0.497], [2.036, 0.669, 7.531], [4.569, 5.65, 0.399], [0.64, 9.25, 5.666], [5.104, 7.438, 5.299], [2.388, 0.164, 4.937], [5.709, 0.795, 1.454], [4.484, 3.057, 10.801], [2.727, 2.596, 5.911], [4.495, 0.772, 6.419], [0.544, 0.022, 1.145], [7.891, 2.887, 8.968], [7.621, 6.942, 7.903], [9.751, 6.327, 9.402], [3.169, 6.824, 6.824], [0.742, 7.707, 9.826], [9.242, 3.73, 7.281], [5.014, 8.711, 7.302], [2.271, 4.222, 0.725], [0.468, 2.483, 5.194], [6.023, 1.098, 4.228], [8.98, 2.432, 3.894], [9.451, 7.737, 5.019]], "Si": [[5.234, 10.752, 0.139], [3.87, 4.276, 0.832], [10.003, 8.808, 6.087], [10.623, 2.123, 3.818], [4.964, 4.743, 3.618], [5.881, 0.377, 5.703], [4.223, 7.401, 7.897], [1.502, 1.708, 8.657], [8.916, 7.529, 8.657], [2.183, 8.334, 10.183], [1.831, 9.518, 4.594], [2.914, 1.007, 6.198], [8.436, 0.332, 7.187], [3.391, 6.977, 5.176]]}}, "run_times": ["melt and quench on the learned potential PET-MAD-S 1.6 (with VASP's single points, to correct its pressure), 6 runs (97 atoms): 5,304 to 7,384 s each on 4 vCPUs (AMD EPYC, Intel Xeon).", "r²SCAN+rVV10 relaxation in VASP, 6 runs (97 atoms): 301 to 951 s each on 16 vCPUs (AMD EPYC, Intel Xeon).", "r²SCAN response to a field in VASP, 4 runs (97 atoms): 730 to 1,485 s each on 16 vCPUs (AMD EPYC, Intel Xeon).", "r²SCAN+rVV10 force constants in VASP, 4 runs (97 atoms): 496 to 695 s each on 16 vCPUs (AMD EPYC).", "r²SCAN+rVV10 elastic constants in VASP, 5 runs (97 atoms): 754 to 1,150 s each on 16 vCPUs (AMD EPYC, Intel Xeon).", "HSE06 levels in VASP, 4 runs (97 atoms): 75 to 138 s each on 16 vCPUs (AMD EPYC, Intel Xeon).", "r²SCAN optical spectrum in VASP, 4 runs (97 atoms): 345 to 679 s each on 16 vCPUs (AMD EPYC, Intel Xeon).", "r²SCAN response to a field in VASP (again, by damped steps, as the Born charges had missed their sum rule), 3 runs (97 atoms): 913 to 1,903 s each on 16 vCPUs (AMD EPYC, Intel Xeon).", "r²SCAN+rVV10 elastic constants in VASP, with no result: 656 s on 16 vCPUs (AMD EPYC)."]}